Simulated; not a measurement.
{"property": "binding energies and charge levels of a defect pair", "host": "monoclinic ZrO₂", "formula": "ZrO2", "space_group": "P2_1/c", "defect": "Ca on a site of Zr next to Ca on a site of Zr", "symbol": "Ca_Zr–Ca_Zr", "method": "The defects' values and the gaps are calculated by DFT, and not measured. The main ones are the hybrid HSE06's, with PBE0's and r²SCAN's beside them where those were obtained. The program is the DFT code, a plane-wave PAW code, at 420 eV, with one mean-value k-point in each supercell. In every functional the cell is held at r²SCAN's lattice, and the host's sites and the distances between them are r²SCAN's. At each charge r²SCAN relaxed many starts in the small cell (sites, bonds made or broken, spins and random moves), and the best of those in the main cell. HSE06 then relaxed the best few at the charges that might be stable, with further starts where a carrier might settle on one atom. PBE0, whose gap is wider, relaxed HSE06's lowest states again. Charged cells have Kumagai and Oba's correction (Phys. Rev. B 89, 195205), by our own code, with the static permittivity. Band edges are the perfect crystal's in the same functional, a hybrid's from a coarse mesh plus r²SCAN's change to a fine one, and they aren't shifted to the measured gap. As a check of the size, r²SCAN's lowest structures were relaxed again in the large cell. There is no spin–orbit coupling, dispersion term or vibrational energy. Each run's spin is collinear and fixed. Open shells with no net spin were tried only on dangling bonds in a covalent crystal, or where some moments had turned over by themselves. Holes on separate anions were mostly tried only with parallel spins, so their net spin is undecided.", "known_error": "Against 60 measured levels of pairs, most of them in Si and none a deep one in an oxide, this method's HSE06 missed by 0.09 eV on average and by at most 0.42, so close levels or spins may be in the wrong order, and 14 of the 60 came out metastable or at or beyond a band's edge. Against 18 measured binding energies HSE06 missed by 0.21 eV on average and by at most 0.74, nearly always binding too strongly. Other functionals' values weren't checked against measurements. Levels in wide-gap oxides and nitrides are probably less sure, since they move with the share of exact exchange. The large cell moved about 95% of r²SCAN's levels and bindings by 0.09 eV or less, though it tends to move a layered host's further. Searching 61 defects again, with three times the random moves, found a lower state in HSE06 for 5 of them, by 0.2 to 0.5 eV, and at 7 of 183 stable charges.", "definitions": "The two parts are nearest neighbours of their kinds of site, and an interstitial lies beside its partner or on an atom beside it. A binding energy is the separate parts' energy less the pair's, so it's positive where they attract. At a fixed charge the parts share it in the cheapest way that their counted states allow, which may leave a hole (h⁺) or an electron (e⁻) to the crystal. At a given Fermi level each has its own stable charge, and electrons come and go at that level. A neutral defect is the lowest of its neutral state and its charged ones with their carriers given to the crystal, at the band's edge or self-trapped. Each charge has the lowest sites, shape and spin that were found for it, so a level may join states on unlike sites. Levels are thermodynamic. Stable charges, structures and unlabelled values are HSE06's. A level at or just beyond an edge is of a localised state, and may lie inside the real gap, above all where HSE06's is too narrow. Another functional's values are for the same charges, from its own valence band, and may lie outside its own gap. They're left out where no such state was obtained in it, or its lowest isn't counted. A state isn't counted if a carrier has over 30% of its weight spread on the far half of the atoms, so shallow, hydrogen-like levels are missing, and such a donor or acceptor shows as charged across the gap. Nor is one in which the host breaks down at an extreme charge, by joining its anions with more holes than the parts bring or by further atoms leaving their sites, though most that have a milder charge's shape do count, as do most pairs with v_O at +2. Such states weren't searched in full. A state's energy is its cell's less the perfect cell's, with its electrons exchanged at the valence band's top and no reservoir for its atoms. Its nearest atoms are in Å from its middle. An atom's moment is the spin in its share of the cell, which can be a neighbour's dangling bond's. A small v is a vacancy.", "notes_with_values_in_HSE06_unless_they_name_another_method": ["Some of these results are doubtful; see the notes after them."], "band_gap_eV": {"HSE06": 5.21, "PBE0": 5.97, "r2SCAN": 4.16}, "binding_energies": {"at_fixed_charge": [{"reaction": "Ca_Zr(0) + Ca_Zr(0) + h⁺ → Ca_Zr–Ca_Zr(+1)", "doubt": "Undecided, since in HSE06 it would move by -0.7 eV with the rearranged states that aren't counted.", "binding_eV": {"HSE06": 0.62}}, {"reaction": "Ca_Zr(0) + Ca_Zr(0) → Ca_Zr–Ca_Zr(0)", "binding_eV": {"HSE06": 0.28, "PBE0": 0.28, "r2SCAN": 0.33, "r2SCAN_in_the_large_cell": 0.31}}, {"reaction": "Ca_Zr(-1) + Ca_Zr(0) → Ca_Zr–Ca_Zr(-1)", "binding_eV": {"HSE06": 1.12, "PBE0": 1.12, "r2SCAN": 1.04, "r2SCAN_in_the_large_cell": 1.03}}, {"reaction": "Ca_Zr(-2) + Ca_Zr(0) → Ca_Zr–Ca_Zr(-2)", "binding_eV": {"HSE06": 0.8, "PBE0": 0.81, "r2SCAN": 0.8, "r2SCAN_in_the_large_cell": 0.8}}, {"reaction": "Ca_Zr(-2) + Ca_Zr(-2) → Ca_Zr–Ca_Zr(-4)", "binding_eV": {"HSE06": -0.65, "PBE0": -0.65, "r2SCAN": -0.64, "r2SCAN_in_the_large_cell": -0.62}}], "by_fermi_level_in_HSE06": [{"fermi_level": "the host's own trapped hole's", "reaction": "Ca_Zr(0) + Ca_Zr(0) → Ca_Zr–Ca_Zr(+1) + e⁻", "doubt": "Undecided, since in HSE06 it would move by -2.4 eV with the rearranged states that aren't counted.", "binding_eV": {"HSE06": 0.62}}, {"fermi_level": "mid-gap", "reaction": "Ca_Zr(-2) + Ca_Zr(-2) → Ca_Zr–Ca_Zr(-4)", "binding_eV": {"HSE06": -0.65}}, {"fermi_level": "the conduction band's bottom", "reaction": "Ca_Zr(-2) + Ca_Zr(-2) → Ca_Zr–Ca_Zr(-4)", "binding_eV": {"HSE06": -0.65}}], "between_neutral_defects_in_HSE06": {"binding_eV": {"HSE06": 0.28}, "with_their_carriers_in_the_crystal": []}, "further_apart_in_r2SCAN": {"charge": -4, "about": "Some pairings beyond nearest neighbours, on the nearest pair's kinds of site, each relaxed once at its spin, with no search. A negative energy means that it's bound more strongly.", "pairings": [{"sites_apart_Å": 4.56, "energy_above_the_nearest_pair_eV": {"r2SCAN": -0.19}}]}}, "stable_charges_in_HSE06": [1, 0, -1, -2, -4], "charge_transition_levels": [{"transition": "(+1/0)", "above_valence_band_eV": {"HSE06": 0.51, "r2SCAN": -0.29}, "below_conduction_band_in_HSE06_eV": 4.69}, {"transition": "(0/-1)", "above_valence_band_eV": {"HSE06": 0.82, "PBE0": 1.2, "r2SCAN": 0.04, "r2SCAN_in_the_large_cell": 0.05}, "below_conduction_band_in_HSE06_eV": 4.39}, {"transition": "(-1/-2)", "above_valence_band_eV": {"HSE06": 1.17, "PBE0": 1.55, "r2SCAN": 0.47, "r2SCAN_in_the_large_cell": 0.47}, "below_conduction_band_in_HSE06_eV": 4.04}, {"transition": "(-2/-4)", "above_valence_band_eV": {"HSE06": 1.98, "PBE0": 2.37, "r2SCAN": 1.2, "r2SCAN_in_the_large_cell": 1.22}, "below_conduction_band_in_HSE06_eV": 3.23}], "levels_of_metastable_charges_between": [{"transition": "(-2/-3)", "above_valence_band_eV": {"HSE06": 2.49, "r2SCAN": 1.56}, "below_conduction_band_in_HSE06_eV": 2.71}, {"transition": "(-3/-4)", "above_valence_band_eV": {"HSE06": 1.47, "r2SCAN": 0.85}, "below_conduction_band_in_HSE06_eV": 3.74}], "parts_alone": {"Ca_Zr": {"stable_charges_in_HSE06": [0, -2], "charge_transition_levels": [{"transition": "(0/-2)", "above_valence_band_eV": {"HSE06": 1.26, "PBE0": 1.64, "r2SCAN": 0.49, "r2SCAN_in_the_large_cell": 0.5}, "below_conduction_band_in_HSE06_eV": 3.95}], "levels_of_metastable_charges_between": [{"transition": "(0/-1)", "above_valence_band_eV": {"HSE06": 1.67, "PBE0": 2.05, "r2SCAN": 0.75, "r2SCAN_in_the_large_cell": 0.77}, "below_conduction_band_in_HSE06_eV": 3.54}, {"transition": "(-1/-2)", "above_valence_band_eV": {"HSE06": 0.85, "PBE0": 1.23, "r2SCAN": 0.23, "r2SCAN_in_the_large_cell": 0.24}, "below_conduction_band_in_HSE06_eV": 4.36}]}}, "states": [{"method": "HSE06", "charge": 1, "stable_for_fermi_levels_eV": [0.0, 0.51], "net_spin_μB": 1, "structure": "One O lies between the sites, with 1 O at 1.42 Å, 2 Zr at 2.19 to 2.70 Å and 1 Ca at 2.62 Å. One O lies between the sites, with 2 O at 1.42 Å, 2 Ca at 2.34 to 2.67 Å and 1 Zr at 2.85 Å. One Ca lies on a 7-fold site of Zr, with 7 O at 2.19 to 2.67 Å. One Ca lies on a 7-fold site of Zr, with 7 O at 2.23 to 2.34 Å. A 3-fold site of O is empty, 1.05 Å from the O, 2.26 Å from the O and 2.22 Å from the Ca. A 3-fold site of O is empty, 2.34 Å from the O, 1.38 Å from the O and 2.17 Å from the Ca. The two empty sites are 2.80 Å apart. Its largest moments, in μB, are 0.77 on O.", "energy_eV": {"HSE06": 4749.186}, "of_which_Kumagai_Oba_correction_eV": -0.025, "nearest_atoms": ["O 0.09 -0.18 -1.16", "O 0.22 -0.90 0.06", "Ca 1.23 1.54 0.46", "Ca -1.95 -1.12 0.92", "O -0.20 -2.25 -0.08", "Zr 1.87 -0.83 -2.25", "O -0.73 2.44 0.09", "O 1.95 3.01 1.96", "O -3.44 -2.40 1.98", "O -2.57 0.40 -0.60", "O -2.97 0.45 2.18", "O -0.86 -1.90 2.76", "Zr -1.53 1.91 -1.72", "O 2.38 3.05 -0.80", "O 2.18 0.26 2.14", "O -2.87 -2.34 -0.83", "O 2.80 0.24 -0.68", "Zr 0.80 -0.86 3.24", "O 0.09 -2.10 -2.67", "O 0.79 0.07 -3.84", "O -0.07 3.20 -2.47", "O -0.43 0.72 3.72", "O 2.37 -2.32 -0.79", "O 1.86 -2.36 1.87", "O -1.98 0.37 -3.15"], "next_state_found": {"method": "HSE06", "higher_by_eV": {"HSE06": 0.86}, "net_spin_μB": 1, "structure": "One Ca lies on a 7-fold site of Zr, with 7 O at 2.20 to 2.80 Å. One Ca lies 0.42 Å from a 7-fold site of Zr, with 7 O at 2.16 to 2.34 Å. Those two atoms are 4.27 Å apart. Of the host's other atoms, these have drawn together: O–O from 2.58 to 1.31 Å. Of the host's other atoms, these have drawn apart: Zr–O from 2.05 to 2.84 Å. Its largest moments, in μB, are 0.85 on O, 0.78 on O, -0.49 on O, -0.46 on O and 0.21 on O. With opposed moments it may be a broken-symmetry stand-in, in which case the true spin state and the gaps to other spins may differ."}}, {"method": "HSE06", "charge": 0, "stable_for_fermi_levels_eV": [0.51, 0.82], "net_spin_μB": 0, "structure": "One O lies between the sites, with 1 O at 1.42 Å, 2 Zr at 2.20 to 2.67 Å and 1 Ca at 2.46 Å. One O lies between the sites, with 2 O at 1.42 to 1.44 Å, 2 Ca at 2.32 to 2.64 Å and 1 Zr at 2.84 Å. One Ca lies on a 7-fold site of Zr, with 7 O at 2.20 to 2.64 Å. One Ca lies on a 7-fold site of Zr, with 7 O at 2.22 to 2.33 Å. A 3-fold site of O is empty, 1.00 Å from the O, 2.32 Å from the O and 2.23 Å from the Ca. A 3-fold site of O is empty, 2.19 Å from the O, 1.30 Å from the O and 2.17 Å from the Ca. The two empty sites are 2.80 Å apart.", "energy_eV": {"HSE06": 4749.699}, "of_which_Kumagai_Oba_correction_eV": 0, "nearest_atoms": ["O 0.11 -0.10 -1.05", "O 0.22 -0.91 0.12", "Ca 1.22 1.52 0.43", "Ca -1.96 -1.13 0.88", "O -0.21 -2.26 -0.06", "Zr 1.74 -0.90 -2.29", "O -0.74 2.45 0.05", "O 1.94 3.00 1.92", "O -3.44 -2.42 1.93", "O -2.59 0.39 -0.64", "O -2.99 0.44 2.14", "O 2.37 3.02 -0.84", "Zr -1.53 1.89 -1.75", "O -0.88 -1.92 2.73", "O 2.19 0.25 2.10", "O -2.86 -2.34 -0.89", "Zr 0.79 -0.88 3.19", "O 2.78 0.19 -0.72", "O 0.75 0.06 -3.88", "O 0.01 -2.10 -2.71", "O -0.07 3.17 -2.51", "O -0.44 0.70 3.66", "O 2.34 -2.36 -0.83", "O 1.86 -2.38 1.84", "O -2.00 0.36 -3.18"], "next_state_found": {"method": "HSE06", "higher_by_eV": {"HSE06": 0.15}, "net_spin_μB": 2, "structure": "One Ca lies on a 7-fold site of Zr, with 7 O at 2.24 to 2.54 Å. One O lies between the sites, with 1 O at 1.30 Å, 1 Zr at 2.41 Å and 2 Ca at 2.44 to 2.54 Å. One Ca lies on a 7-fold site of Zr, with 7 O at 2.17 to 2.48 Å. A 3-fold site of O is empty, 2.11 Å from the Ca, 1.66 Å from the O and 2.23 Å from the Ca. Its largest moments, in μB, are 0.87 on O, 0.53 on O and 0.41 on O."}}, {"method": "HSE06", "charge": -1, "stable_for_fermi_levels_eV": [0.82, 1.17], "net_spin_μB": 1, "structure": "One Ca lies on a 7-fold site of Zr, with 7 O at 2.23 to 2.53 Å. One O lies between the sites, with 1 O at 1.31 Å, 1 Zr at 2.40 Å and 2 Ca at 2.44 to 2.53 Å. One Ca lies on a 7-fold site of Zr, with 7 O at 2.17 to 2.49 Å. A 3-fold site of O is empty, 2.11 Å from the Ca, 1.66 Å from the O and 2.23 Å from the Ca. Its largest moments, in μB, are 0.52 on O and 0.41 on O.", "energy_eV": {"HSE06": 4750.52}, "of_which_Kumagai_Oba_correction_eV": 0.171, "nearest_atoms": ["Ca -1.71 1.16 0.34", "O 0.29 0.35 -0.98", "Ca 1.33 -1.63 0.00", "O 0.27 -0.51 -1.96", "O 2.06 -3.03 1.47", "O -0.65 -2.50 -0.42", "O -0.40 2.80 -0.42", "O 2.46 -3.06 -1.32", "O -2.43 -0.41 -1.15", "O -0.79 1.84 2.31", "O -3.31 2.38 1.44", "O 2.27 -0.28 1.62", "O -2.84 2.31 -1.37", "O -2.84 -0.45 1.62", "Zr 0.91 0.87 2.73", "O 2.88 -0.22 -1.17", "Zr 1.83 0.90 -2.74", "O 0.05 1.93 -3.06", "O -0.31 -0.74 3.18", "O 2.42 2.33 -1.30", "O 1.92 2.32 1.35"], "next_state_found": {"method": "HSE06", "higher_by_eV": {"HSE06": 0.08}, "net_spin_μB": 1, "structure": "One Ca lies on a 7-fold site of Zr, with 7 O at 2.23 to 2.33 Å. One O lies between the sites, with 1 O at 1.31 Å, 2 Ca at 2.30 to 2.73 Å and 1 Zr at 2.85 Å. One Ca lies on a 7-fold site of Zr, with 7 O at 2.19 to 2.73 Å. A 3-fold site of O is empty, 2.20 Å from the Ca, 1.30 Å from the O and 2.14 Å from the Ca. Its largest moments, in μB, are 0.51 on O and 0.39 on O."}}, {"method": "HSE06", "charge": -2, "stable_for_fermi_levels_eV": [1.17, 1.98], "net_spin_μB": 0, "structure": "One Ca lies on a 7-fold site of Zr, with 7 O at 2.22 to 2.47 Å. One O lies between the sites, with 1 O at 1.45 Å, 1 Zr at 2.23 Å and 2 Ca at 2.30 to 2.47 Å. One Ca lies on a 7-fold site of Zr, with 7 O at 2.22 to 2.39 Å. A 3-fold site of O is empty, 2.02 Å from the Ca, 1.64 Å from the O and 2.19 Å from the Ca.", "energy_eV": {"HSE06": 4751.688}, "of_which_Kumagai_Oba_correction_eV": 0.517, "nearest_atoms": ["Ca -1.66 1.12 0.30", "O 0.32 0.33 -0.93", "Ca 1.28 -1.56 -0.04", "O 0.35 -0.68 -1.97", "O -0.47 2.88 -0.37", "O -0.71 -2.50 -0.36", "Zr 1.68 0.83 -2.62", "O 2.01 -3.02 1.48", "O -2.48 -0.41 -1.14", "O 2.45 -3.07 -1.30", "O -0.82 1.82 2.32", "O 2.26 -0.28 1.66", "Zr 0.88 0.85 2.75", "O -3.32 2.36 1.44", "O -2.88 2.31 -1.35", "O -2.86 -0.46 1.63", "O 2.95 -0.23 -1.12", "O -0.02 1.95 -3.04", "O -0.35 -0.76 3.21", "O 2.36 2.32 -1.25", "O 1.88 2.33 1.38"], "next_state_found": {"method": "HSE06", "higher_by_eV": {"HSE06": 0.28}, "net_spin_μB": 0, "structure": "One Ca lies on a 7-fold site of Zr, with 7 O at 2.21 to 2.37 Å. One O lies between the sites, with 1 O at 1.45 Å, 2 Zr at 2.20 to 2.86 Å and 1 Ca at 2.25 Å. One Ca lies on a 7-fold site of Zr, with 6 O at 2.22 to 2.37 Å. A 3-fold site of O is empty, 2.20 Å from the Ca, 1.07 Å from the O and 2.26 Å from the Ca."}}, {"method": "HSE06", "charge": -3, "stable_for_fermi_levels_eV": null, "net_spin_μB": 1, "structure": "One Ca lies on a 7-fold site of Zr, with 7 O at 2.19 to 2.48 Å. One Ca lies on a 7-fold site of Zr, with 7 O at 2.22 to 2.42 Å. Those two atoms are 4.01 Å apart. Its largest moments, in μB, are 0.70 on O and 0.26 on O.", "energy_eV": {"HSE06": 4754.182}, "of_which_Kumagai_Oba_correction_eV": 1.057}, {"method": "HSE06", "charge": -4, "stable_for_fermi_levels_eV": [1.98, 5.21], "net_spin_μB": 0, "structure": "One Ca lies on a 7-fold site of Zr, with 7 O at 2.21 to 2.41 Å. One Ca lies on a 7-fold site of Zr, with 7 O at 2.21 to 2.44 Å. Those two atoms are 3.97 Å apart.", "energy_eV": {"HSE06": 4755.648}, "of_which_Kumagai_Oba_correction_eV": 1.728, "nearest_atoms": ["Ca -0.22 -1.47 1.31", "Ca 0.22 1.47 -1.31", "O -1.67 0.38 -1.69", "O -2.11 -0.38 0.96", "O -1.02 3.15 -0.53", "O -1.45 -3.17 2.09", "O 1.09 0.04 0.16", "O 0.53 0.07 2.85", "O -1.04 -2.25 -0.72", "O -0.60 2.23 -3.37", "O 1.89 2.71 -2.40", "O 1.47 -2.74 0.24", "O 1.42 -0.14 -2.59", "O 0.98 -2.64 3.05", "O 1.42 2.68 0.42"], "next_state_found": {"method": "HSE06", "higher_by_eV": {"HSE06": 0.04}, "net_spin_μB": 0, "structure": "One Ca lies on a 7-fold site of Zr, with 7 O at 2.21 to 2.40 Å. One Ca lies on a 7-fold site of Zr, with 7 O at 2.22 to 2.43 Å. Those two atoms are 3.41 Å apart."}}], "search": {"charges_tried": [-6, -5, -4, -3, -2, -1, 0, 1, 2], "r2SCAN_relaxations_in_the_small_cell": 525, "r2SCAN_relaxations_in_the_main_cell": 57, "HSE06_relaxations": 62}, "host_crystal": {"lattice": "relaxed in r²SCAN", "primitive_cell_Å": ["5.1540 0.0000 -0.0098", "0.0000 5.2256 0.0000", "-0.8618 0.0000 5.2606"], "atoms_Å": ["Zr 0.9036 0.2201 1.5249", "Zr 3.3885 5.0055 3.7259", "Zr 3.8195 2.8328 1.0956", "Zr 0.4727 2.3927 4.1552", "O -0.1904 3.8812 2.7459", "O 4.4826 1.3444 2.5049", "O 4.0516 1.2684 5.1352", "O 0.2405 3.9572 0.1156", "O 1.6574 0.8734 3.4432", "O 2.6348 4.3522 1.8076", "O 2.2039 3.4861 4.4379", "O 2.0883 1.7394 0.8129"], "static_permittivity_in_r2SCAN_xx_yy_zz": [22.5, 21.0, 16.8], "supercells": {"small": {"atoms": 72, "nearest_image_Å": 9.6}, "main": {"atoms": 144, "nearest_image_Å": 12.5, "matrix": [[-1, -2, -1], [1, -2, 1], [-2, 1, 1]], "k_point": [0.23, -0.23, 0.208]}, "large": {"atoms": 288, "nearest_image_Å": 16}}}, "notes_on_the_results": {"notes_with_values_in_HSE06_unless_they_name_another_method": ["Ca_Zr–Ca_Zr(+1) has more of the host's atoms off their sites than at -4, so its further carriers may be held by the rearranged host as much as by the defect.", "Ca_Zr–Ca_Zr(+1) wasn't searched in full, and its shape wasn't carried to further charges.", "Ca_Zr–Ca_Zr(0) has more of the host's atoms off their sites than at -4, so its further carriers may be held by the rearranged host as much as by the defect.", "Ca_Zr–Ca_Zr(-1) has more of the host's atoms off their sites than at -4, so its further carriers may be held by the rearranged host as much as by the defect.", "Ca_Zr–Ca_Zr(-2) has more of the host's atoms off their sites than at -4, so its further carriers may be held by the rearranged host as much as by the defect.", "Ca_Zr–Ca_Zr(+2) has a state in which atoms of the host have joined or left their sites to take the further holes, which isn't counted. It would lie under the less positive charges for a Fermi level below 0.37 eV.", "Ca_Zr(0) has more of the host's atoms off their sites than at -2, so its further carriers may be held by the rearranged host as much as by the defect.", "Ca_Zr(+1) has a state in which atoms of the host have joined or left their sites to take the further holes, which isn't counted. It would lie under the less positive charges for a Fermi level below 0.85 eV.", "Ca_Zr(+2) has a state in which atoms of the host have joined or left their sites to take the further holes, which isn't counted. It would lie under the less positive charges for a Fermi level below 0.83 eV.", "In HSE06 the host traps a hole by itself, 0.17 eV from the band's edge, so a further one that a defect holds no more than 0.05 eV deeper isn't counted."]}, "run_times": ["search of many r²SCAN relaxations, four at a time, in the small cell, 11 runs (72 atoms): 702 to 2,072 s each on 16 vCPUs (AMD EPYC).", "r²SCAN relaxation, in the main cell, 59 runs: 39 to 538 s each on 8 vCPUs (AMD EPYC).", "HSE06 band edges, in the primitive cell (12 atoms): 15 s on 32 vCPUs (AMD EPYC).", "r²SCAN band edges, in the primitive cell, 2 runs (12 atoms): 4 to 33 s each on 32 vCPUs (AMD EPYC).", "HSE06 relaxation, in the main cell, 63 runs: 6 to 30 s each on one H100.", "r²SCAN relaxation, in the large cell, 6 runs: 4 to 13 s each on one H100.", "PBE0 relaxation, in the main cell, 6 runs: 5 to 26 s each on one H100.", "PBE0 band edges, in the primitive cell (12 atoms): 13 s on 32 vCPUs (AMD EPYC)."]}